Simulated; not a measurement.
{"series": "Capture at the (-1/-2) level of Pt on a group-IV site, in several hosts", "what_changes": "the host", "about": "These values are gathered from the members' own records, and the series may have further members that aren't given here. A pair of members is compared in the methods that have both. The methods disagree on it if two put it in opposite orders, each by more than any stated margin, and it's otherwise too close to tell if one is within that margin. Signs are counted likewise. A percentage is null where the mean size is within the margin. Agreement between methods doesn't show that they're right.", "quantities": [{"quantity": "the level above the valence band, in eV", "methods_and_checks": ["DFT, in supercells of 120 to 224 sites, with the screened hybrid HSE06, r²SCAN with 1/ε∞ of exact exchange (DD-r²SCAN), the middle-range hybrid HISS and plain r²SCAN. Each has its own band edges and its own curves, along the line between the two charges' minima. A small v is a vacancy. HSE06's levels passed their lab check, missing 55 measured ones, mostly in Si, Ge and GaN, by 0.13 eV on average (10% of the gap), while HISS's and r²SCAN's failed it. HSE06's differences within a host missed by 0.14 eV, nearly their own mean size, its only three in oxides were about 0.4 eV too shallow, and no gate oxide or silicon nitride was checked."], "members": [{"member": "Pt_Ge in germanium", "note": "Its own record has further notes. It's outside the gap in r²SCAN.", "HSE06": 0.68, "DD-r²SCAN": 0.66, "HISS": 0.85, "r²SCAN": 0.57}, {"member": "Pt_Si in SiGe, ordered as zinc blende (the real alloy is random)", "note": "Its own record has further notes. It's outside the gap in r²SCAN. The search for starts, in HSE06 or r²SCAN, met a state well under its own lowest Pt_Si(-1), at this charge or another, in which the host had rearranged further or another defect had formed. That state wasn't taken as a start. The search for starts, in HSE06 or r²SCAN, met a state well under its own lowest Pt_Si(-2), at this charge or another, in which the host had rearranged further or another defect had formed. That state wasn't taken as a start.", "HSE06": 1.08, "DD-r²SCAN": 1.08, "HISS": 1.29, "r²SCAN": 0.9}, {"member": "Pt_Si in 4H-SiC", "note": "It lies on the hexagonal site of Si.", "HSE06": 2.66, "DD-r²SCAN": 2.84, "HISS": 3.0, "r²SCAN": 2.32}, {"member": "Pt_C in diamond", "note": "It's outside the gap in r²SCAN.", "HSE06": 5.24, "DD-r²SCAN": 5.45, "HISS": 5.75, "r²SCAN": 4.71}], "agreement": {"margin": 0.03, "all methods": {"on_each_member's_sign": {"agree": 4, "disagree": 0}, "on_each_pair's_order": {"agree": 6, "disagree": 0}}, "DD-r²SCAN against HSE06": {"on_each_member's_sign": {"agree": 4, "disagree": 0}, "on_each_pair's_order": {"agree": 6, "disagree": 0}, "mean_difference": 0.0925, "mean_absolute_difference_as_percent_of_the_mean_size": 4.2, "mean_absolute_difference_in_changes_between_members_as_percent_of_their_mean_size": 5.7}, "HISS against HSE06": {"on_each_member's_sign": {"agree": 4, "disagree": 0}, "on_each_pair's_order": {"agree": 6, "disagree": 0}, "mean_difference": 0.307, "mean_absolute_difference_as_percent_of_the_mean_size": 12.7, "mean_absolute_difference_in_changes_between_members_as_percent_of_their_mean_size": 7.5}, "r²SCAN against HSE06": {"on_each_member's_sign": {"agree": 4, "disagree": 0}, "on_each_pair's_order": {"agree": 6, "disagree": 0}, "mean_difference": -0.29, "mean_absolute_difference_as_percent_of_the_mean_size": 12.0, "mean_absolute_difference_in_changes_between_members_as_percent_of_their_mean_size": 9.3}}}, {"quantity": "the mean of the two charges' relaxation energies, in eV", "methods_and_checks": ["DFT, in supercells of 120 to 224 sites, with the screened hybrid HSE06, r²SCAN with 1/ε∞ of exact exchange (DD-r²SCAN), the middle-range hybrid HISS and plain r²SCAN. Each has its own band edges and its own curves, along the line between the two charges' minima. A small v is a vacancy. These missed their lab check: 20 in HSE06, mostly in GaN, were too large by 0.17 eV on average (53% of their mean), as an offset and not a factor, though changes within a host were good to 28%."], "members": [{"member": "Pt_Ge in germanium", "note": "Its own record has further notes."}, {"member": "Pt_Si in SiGe, ordered as zinc blende (the real alloy is random)", "note": "Its own record has further notes.", "DD-r²SCAN": 0.13, "r²SCAN": 0.08}, {"member": "Pt_Si in 4H-SiC", "note": "It lies on the hexagonal site of Si.", "HSE06": 0.26, "DD-r²SCAN": 0.26, "HISS": 0.28, "r²SCAN": 0.24}, {"member": "Pt_C in diamond", "HSE06": 0.2, "DD-r²SCAN": 0.2, "HISS": 0.22}]}, {"quantity": "the classical barrier to capturing an electron, in eV, where the level is in the gap and the curves give one under 2.5", "methods_and_checks": ["DFT, in supercells of 120 to 224 sites, with the screened hybrid HSE06, r²SCAN with 1/ε∞ of exact exchange (DD-r²SCAN), the middle-range hybrid HISS and plain r²SCAN. Each has its own band edges and its own curves, along the line between the two charges' minima. A small v is a vacancy. These missed their lab check: half of 16 in HSE06 were 0.12 to 2.3 eV where the measured activation energy is under 0.09, so a high one doesn't show that the real capture is slow."], "members": [{"member": "Pt_Ge in germanium", "note": "Its own record has further notes.", "HSE06": 0.0, "DD-r²SCAN": 0.01, "HISS": 0.02}, {"member": "Pt_Si in SiGe, ordered as zinc blende (the real alloy is random)", "note": "Its own record has further notes.", "HSE06": 0.03, "DD-r²SCAN": 0.02, "HISS": 0.01}, {"member": "Pt_Si in 4H-SiC", "note": "It lies on the hexagonal site of Si. HSE06's and HISS's rest on an extended curve.", "r²SCAN": 0.0}, {"member": "Pt_C in diamond", "note": "HISS's rests on an extended curve.", "HSE06": 0.03, "DD-r²SCAN": 0.01, "HISS": 0.0}]}, {"quantity": "the classical barrier to capturing a hole, in eV, where the level is in the gap and the curves give one under 2.5", "methods_and_checks": ["DFT, in supercells of 120 to 224 sites, with the screened hybrid HSE06, r²SCAN with 1/ε∞ of exact exchange (DD-r²SCAN), the middle-range hybrid HISS and plain r²SCAN. Each has its own band edges and its own curves, along the line between the two charges' minima. A small v is a vacancy. These missed their lab check: half of 16 in HSE06 were 0.12 to 2.3 eV where the measured activation energy is under 0.09, so a high one doesn't show that the real capture is slow."], "members": [{"member": "Pt_Ge in germanium", "note": "Its own record has further notes. HSE06's, DD-r²SCAN's and HISS's rest on an extended curve."}, {"member": "Pt_Si in SiGe, ordered as zinc blende (the real alloy is random)", "note": "Its own record has further notes. HSE06's, DD-r²SCAN's and HISS's rest on an extended curve."}, {"member": "Pt_Si in 4H-SiC", "note": "It lies on the hexagonal site of Si. HSE06's is over 2.5."}, {"member": "Pt_C in diamond", "note": "HSE06's is over 2.5."}]}]}